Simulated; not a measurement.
{"formula": "Ba3(BO3)P", "space_group": "P6_3/mmc", "property": "point defect", "of": {"defect": "P on B's site"}, "method": {"name": "HSE06 supercell at one k-point, with the atoms held where r²SCAN left them after a search in PBEsol, and corrected for its size", "program": "VASP 6.6.1, with our DFT code for the band gap and the permittivities, and pydefect 0.10.1 for the correction", "known_error": "This sort of defect wasn't checked systematically, but donors' levels deeper than 0.1 eV were 0.3 eV from measured ones on average, and anion vacancies' 0.5 eV."}, "notes": ["Charges from +2 to 0 were calculated, in a supercell of 48 atoms whose images lie 9.6 Å apart. There, at one mean-value k-point, away from Γ, VASP relaxed nine defect structures with PBEsol, and then, with r²SCAN, the best at each charge that the defect held. A relaxation stops, often at its first step in the second functional, once it is predicted to gain under 4 meV more in the first or 8 meV in the second, and that gain is counted. One that runs out of steps may have up to 50 meV left. The size correction (after Kumagai and Oba) uses a static permittivity of 14.5 to 15.4 by axis.", "Only the nearest neighbours are listed, so longer bonds may be left out.", "The remaining notes are on the crystal's structure and ground state.", "The gap in r²SCAN is typically 20 to 30% too narrow, by our tests."], "caution": "Some of these results are doubtful; see the notes after them.", "structure": {"cell": {"a": 5.515, "c": 13.615}, "sites": [["Ba", "2b", 0, 0, 0.25], ["Ba", "4f", "1/3", "2/3", 0.5989], ["B", "2c", "1/3", "2/3", 0.25], ["P", "2a", 0, 0, 0], ["O", "6h", 0.4785, 0.957, 0.25]], "relaxed_in": "r²SCAN", "starting_structure": "a measured one from the Crystallography Open Database"}, "values": {"host_band_gap_eV": 2.27, "stable_charges": [0], "further_charges_may_be_stable": true, "transition_levels": []}, "ground_state": {"method": "r²SCAN", "program": "our DFT code", "energy_above_hull_meV_per_atom": 0, "magnetic_order": "none"}, "notes_on_the_results": {"notes": ["VASP then ran HSE06 on two of the defect's structures and on the perfect cell, with the atoms held. Those are the states that were stable in r²SCAN or might become so, and the hybrid hasn't tested any other charge. The valence-band top is the perfect cell's highest level, moved by r²SCAN's step from its k-point to the true top, and the gap of 2.3 eV is HSE06's by our DFT code.", "The defect is neutral at every Fermi level, with no level found in the gap. No positive state was found to be stable in the gap (though the crossing (+1/0) lies only 0.21 eV inside the valence band). No negative state was found to be stable in the gap.", "Counting from the valence-band top, the study from r²SCAN's energies, in the same gap, has no level in the gap.", "At a charge of 0, it has 3 O at 1.58 Å, where B had 3 O at 1.39 Å, and lies 0.7 Å off the site.", "No run was made at a negative charge, since the search stops where PBEsol shows no level of the defect's own for more electrons, so such a state isn't ruled out."]}, "run_times": {"this_property": ["Our DFT code, r²SCAN single point (16 atoms, 32 k-points): 7 s on 4 vCPUs (AMD EPYC).", "Our DFT code, HSE06 single point with band energies (16 atoms, 32 k-points, bands at 1 k-point): 40 s on 16 vCPUs (AMD EPYC).", "Our DFT code, r²SCAN single point with band energies (16 atoms, 81 k-points, bands at 4 k-points): 11 s on 4 vCPUs (AMD EPYC).", "Our DFT code, r²SCAN DFPT Γ-point phonons, permittivity and Born charges with their ground state (16 atoms, 50 k-points, further k-points of its own for the field's response): 51 s on 16 vCPUs (AMD EPYC).", "pydefect, finite-size charge corrections, 9 runs: 2 s each on 4 vCPUs, summing to 18 s.", "Its runs, timed or not, include those on the perfect crystal, and the semilocal search for the defect's structures."]}}